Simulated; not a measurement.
{"material": "amorphous Sc₂Sn₂O₇ on 4H-SiC", "family": "amorphous insulators on GaN and silicon carbide", "design": {"channel": "4H-SiC", "host": "Sc", "guest": "Sn", "share": 0.5, "nitrogen": 0}, "what": "one cell of amorphous Sc₂Sn₂O₇", "formula": "Sc20Sn20O70", "method": "Quenched from the melt with the learned potential PET-MAD, which also gave the vibrations, and relaxed with its cell in r²SCAN (our DFT code). The gap with vibrations is from one snapshot, so its difference from the gap at rest is noisy. A gap is at Γ. It passes over one filled level for every 20 anions, and up to as many empty ones that are spread over fewer than ten atoms. The optical permittivity is from r²SCAN in VASP.", "check_against_measurements": {"summary": "Barriers for holes were compared with 18 photoemission values from three groups, mostly of simple oxides on GaN. A change of insulator within one group's values was 0.63 eV off, against 1.03 eV for predicting no change, but among the metal oxides alone it was hardly better than predicting no change. Barriers for electrons failed the same check (1.6 eV off, no better than no change), and oxynitrides, the interface's own dipole and the other properties are unchecked.", "properties": {"barrier for holes": {"bar": "missed, with an error in a change of 0.63 eV, where 0.5 was allowed and predicting no change gives 1.03", "least_change_taken_as_resolved": "0.65 eV"}}, "failed": {"barrier for electrons": "an error in a change of 1.63 eV, against a bar of 0.50 and 1.60 for predicting no change"}}, "known_limit": "Against 12 measured cases on GaN and SiC, ten of this method's conduction edges were within about 0.8 eV, as often high as low. MgO's was about 3 eV too low, and that of an oxide of Al and Ti 1.5 eV too high. So a change in the barrier for electrons between insulators was no better than predicting none.", "caveats": ["By our own rule, a cell is partly crystallised if its cations' strongest Bragg peak is over half a perfect crystal's. Glassy ones have 0.15 to 0.4 of it, and some lie between.", "The hybrid's gaps of these glasses can miss those of real films by about 2 eV either way. Silica's is 9.9 eV against a measured 8.9 (Afanas'ev and Stesmans, 2000), and MgO's barriers on GaN are 2.3 eV for holes and 0.1 for electrons, against a measured 1.2 and 2.8 (Supardan and colleagues, 2019)."], "quench_ps": 14.4, "partly_crystallised": false, "density_g_cm3": 4.675, "optical_permittivity_zz": 3.756, "gap_ev": {"r2scan": 2.567, "hse06": 3.573, "dielectric_dependent_pbe0": 4.465, "dielectric_dependent_pbe0_with_vibrations": 4.259}, "cations": {"Sc": {"anions_around": 6.05, "median_bond_angstrom": 2.11}, "Sn": {"anions_around": 5.2, "median_bond_angstrom": 2.033}}, "largest_force_left_ev_angstrom": 0.039, "structure_from_learned_potential": {"lattice_angstrom": [[11.555, 0.0, 0.0], [0.0, 11.555, 0.0], [0.0, 0.0, 11.555]], "sites_fractional": [["O", 0.243, 0.616, 0.3382], ["Sn", 0.0293, 0.1194, 0.2667], ["O", 0.1372, 0.3986, 0.3523], ["O", 0.6109, 0.4967, 0.9871], ["O", 0.2862, 0.2692, 0.5203], ["Sn", 0.0317, 0.3827, 0.78], ["Sn", 0.9855, 0.3609, 0.1015], ["Sn", 0.7646, 0.7891, 0.9496], ["Sn", 0.4751, 0.38, 0.7482], ["O", 0.4831, 0.298, 0.1264], ["Sc", 0.0045, 0.3707, 0.4528], ["O", 0.5181, 0.2772, 0.6211], ["O", 0.5085, 0.5218, 0.1891], ["O", 0.3703, 0.2951, 0.3203], ["O", 0.7045, 0.3973, 0.2461], ["O", 0.6495, 0.4058, 0.7547], ["Sc", 0.256, 0.302, 0.9104], ["O", 0.3122, 0.6155, 0.1035], ["O", 0.1024, 0.5402, 0.7818], ["O", 0.981, 0.9951, 0.4031], ["Sc", 0.1788, 0.5321, 0.0083], ["Sc", 0.2963, 0.225, 0.169], ["Sc", 0.6746, 0.7843, 0.2194], ["O", 0.2793, 0.3809, 0.0703], ["O", 0.8278, 0.916, 0.568], ["O", 0.975, 0.8085, 0.7377], ["O", 0.5271, 0.7438, 0.1331], ["Sc", 0.4313, 0.4681, 0.0372], ["O", 0.8347, 0.4566, 0.0373], ["O", 0.4309, 0.7084, 0.4332], ["Sn", 0.2835, 0.4324, 0.4227], ["Sc", 0.8815, 0.0779, 0.5567], ["O", 0.8939, 0.0926, 0.9411], ["O", 0.2378, 0.543, 0.5521], ["O", 0.7675, 0.8905, 0.8126], ["Sn", 0.7494, 0.4823, 0.8792], ["O", 0.3023, 0.901, 0.4604], ["Sc", 0.7779, 0.2535, 0.3182], ["O", 0.0625, 0.3363, 0.6149], ["O", 0.8796, 0.2395, 0.1629], ["Sc", 0.956, 0.837, 0.1525], ["O", 0.4455, 0.5419, 0.685], ["O", 0.1104, 0.7699, 0.171], ["O", 0.7639, 0.6877, 0.0928], ["Sn", 0.7945, 0.5565, 0.427], ["Sc", 0.254, 0.7154, 0.4858], ["Sc", 0.7993, 0.0873, 0.0806], ["Sc", 0.4131, 0.6622, 0.2535], ["O", 0.757, 0.1196, 0.4376], ["O", 0.6954, 0.1916, 0.9591], ["O", 0.7715, 0.6477, 0.8362], ["Sn", 0.651, 0.0211, 0.3511], ["O", 0.9287, 0.7324, 0.2862], ["Sc", 0.8113, 0.1844, 0.8147], ["Sn", 0.6969, 0.531, 0.1396], ["O", 0.1944, 0.0571, 0.316], ["O", 0.6175, 0.7365, 0.6185], ["O", 0.1091, 0.0791, 0.5835], ["O", 0.8428, 0.6863, 0.5265], ["O", 0.9271, 0.8379, 0.9837], ["O", 0.9536, 0.2228, 0.3817], ["O", 0.3387, 0.8305, 0.2168], ["O", 0.4508, 0.4776, 0.4278], ["Sn", 0.1271, 0.7742, 0.793], ["Sc", 0.902, 0.8269, 0.4336], ["O", 0.1203, 0.2347, 0.8088], ["O", 0.1501, 0.9402, 0.8515], ["O", 0.4884, 0.061, 0.4242], ["O", 0.2777, 0.1568, 0.9982], ["O", 0.604, 0.283, 0.4147], ["Sn", 0.2687, 0.5447, 0.7234], ["O", 0.5433, 0.9105, 0.2703], ["Sc", 0.9469, 0.9594, 0.8388], ["Sn", 0.5248, 0.6171, 0.5437], ["O", 0.7596, 0.8856, 0.3334], ["O", 0.4835, 0.0401, 0.9476], ["Sn", 0.3743, 0.9711, 0.3176], ["O", 0.0944, 0.7952, 0.4713], ["O", 0.6836, 0.1279, 0.216], ["O", 0.3489, 0.876, 0.9788], ["O", 0.0577, 0.514, 0.1408], ["Sn", 0.3048, 0.0235, 0.8907], ["O", 0.32, 0.5102, 0.8922], ["O", 0.4509, 0.3155, 0.9055], ["Sc", 0.0686, 0.6169, 0.2814], ["O", 0.7634, 0.2046, 0.6474], ["Sn", 0.2488, 0.7767, 0.0757], ["O", 0.693, 0.6236, 0.3017], ["O", 0.2534, 0.72, 0.6903], ["O", 0.9188, 0.0823, 0.7253], ["O", 0.6901, 0.9101, 0.0681], ["O", 0.2959, 0.3618, 0.7332], ["Sn", 0.5334, 0.1925, 0.0044], ["Sc", 0.5283, 0.3782, 0.287], ["Sn", 0.1414, 0.9644, 0.4626], ["Sc", 0.446, 0.219, 0.4714], ["O", 0.3986, 0.0665, 0.1752], ["Sc", 0.775, 0.7799, 0.6667], ["O", 0.9423, 0.0096, 0.1684], ["O", 0.8665, 0.3627, 0.8146], ["O", 0.8192, 0.3787, 0.4697], ["O", 0.6575, 0.5064, 0.5313], ["O", 0.0796, 0.3867, 0.9547], ["Sn", 0.1995, 0.2072, 0.6556], ["Sc", 0.4953, 0.9143, 0.0906], ["O", 0.1607, 0.6993, 0.9436], ["O", 0.1103, 0.2381, 0.1657], ["Sn", 0.6818, 0.3314, 0.5717], ["O", 0.9527, 0.5204, 0.3718], ["O", 0.3226, 0.1216, 0.751]]}, "structure_after_r2scan": {"lattice_angstrom": [[11.93, -0.022, -0.198], [-0.022, 11.342, 0.444], [-0.198, 0.444, 11.552]], "sites_fractional": [["O", 0.1937, 0.6251, 0.3652], ["Sn", 0.0136, 0.1419, 0.2737], ["O", 0.1214, 0.3955, 0.3704], ["O", 0.6187, 0.4876, 0.9686], ["O", 0.2955, 0.2884, 0.5196], ["Sn", 0.0378, 0.3897, 0.7832], ["Sn", 0.9803, 0.3739, 0.0967], ["Sn", 0.7959, 0.7746, 0.9398], ["Sn", 0.4824, 0.3726, 0.7484], ["O", 0.5199, 0.3054, 0.1265], ["Sc", 0.9853, 0.3834, 0.458], ["O", 0.511, 0.2746, 0.6223], ["O", 0.5225, 0.5223, 0.162], ["O", 0.3805, 0.2589, 0.3143], ["O", 0.7042, 0.4095, 0.2611], ["O", 0.6532, 0.4008, 0.7445], ["Sc", 0.2781, 0.2824, 0.9144], ["O", 0.3163, 0.6027, 0.1258], ["O", 0.1072, 0.5505, 0.7598], ["O", 0.975, 0.0197, 0.4173], ["Sc", 0.1989, 0.5056, 0.0371], ["Sc", 0.2765, 0.1861, 0.1929], ["Sc", 0.6921, 0.7968, 0.2014], ["O", 0.2984, 0.3533, 0.0743], ["O", 0.8269, 0.9182, 0.5631], ["O", 0.9703, 0.7943, 0.7239], ["O", 0.5399, 0.7601, 0.1189], ["Sc", 0.4483, 0.4474, 0.0244], ["O", 0.8321, 0.4534, 0.0342], ["O", 0.4316, 0.7282, 0.4355], ["Sn", 0.264, 0.4544, 0.4234], ["Sc", 0.8616, 0.0858, 0.548], ["O", 0.899, 0.074, 0.9247], ["O", 0.2691, 0.5516, 0.5616], ["O", 0.7801, 0.8866, 0.8034], ["Sn", 0.7537, 0.4683, 0.8709], ["O", 0.2875, 0.9017, 0.4691], ["Sc", 0.7719, 0.2532, 0.2938], ["O", 0.0675, 0.3505, 0.6175], ["O", 0.8781, 0.24, 0.1578], ["Sc", 0.9575, 0.8548, 0.1331], ["O", 0.456, 0.5494, 0.6999], ["O", 0.1069, 0.7788, 0.1713], ["O", 0.7608, 0.6781, 0.0835], ["Sn", 0.7734, 0.5622, 0.4204], ["Sc", 0.2292, 0.7242, 0.4972], ["Sc", 0.8195, 0.0821, 0.0676], ["Sc", 0.4477, 0.6533, 0.2446], ["O", 0.7438, 0.1276, 0.4197], ["O", 0.7192, 0.2056, 0.9493], ["O", 0.7875, 0.6377, 0.8274], ["Sn", 0.6458, 0.0193, 0.3443], ["O", 0.9205, 0.7549, 0.275], ["Sc", 0.8191, 0.1833, 0.8004], ["Sn", 0.6901, 0.5263, 0.1269], ["O", 0.1721, 0.0889, 0.3224], ["O", 0.6241, 0.7523, 0.6324], ["O", 0.1504, 0.081, 0.598], ["O", 0.8319, 0.6877, 0.5163], ["O", 0.9577, 0.8098, 0.9638], ["O", 0.9299, 0.2428, 0.3815], ["O", 0.3475, 0.8046, 0.2243], ["O", 0.4104, 0.4964, 0.3564], ["Sn", 0.1077, 0.7401, 0.8011], ["Sc", 0.8997, 0.838, 0.4278], ["O", 0.1325, 0.2444, 0.8141], ["O", 0.1287, 0.9212, 0.8385], ["O", 0.501, 0.0359, 0.4363], ["O", 0.2552, 0.1304, 0.0127], ["O", 0.5847, 0.2844, 0.4206], ["Sn", 0.2806, 0.5503, 0.7337], ["O", 0.5521, 0.8986, 0.2696], ["Sc", 0.951, 0.9531, 0.814], ["Sn", 0.5273, 0.644, 0.5616], ["O", 0.7603, 0.8968, 0.3289], ["O", 0.5157, 0.0403, 0.9939], ["Sn", 0.4016, 0.9174, 0.3505], ["O", 0.0818, 0.815, 0.4789], ["O", 0.6778, 0.1257, 0.1902], ["O", 0.3249, 0.8809, 0.9888], ["O", 0.0609, 0.5184, 0.1439], ["Sn", 0.2552, 0.0161, 0.8918], ["O", 0.3195, 0.5004, 0.9018], ["O", 0.4654, 0.3023, 0.9099], ["Sc", 0.0458, 0.6258, 0.2763], ["O", 0.7443, 0.1908, 0.6419], ["Sn", 0.2419, 0.7598, 0.0889], ["O", 0.6759, 0.6359, 0.2913], ["O", 0.2421, 0.7255, 0.6983], ["O", 0.9312, 0.097, 0.7064], ["O", 0.779, 0.9008, 0.0726], ["O", 0.3078, 0.3654, 0.7372], ["Sn", 0.5768, 0.1893, 0.0303], ["Sc", 0.5108, 0.3747, 0.284], ["Sn", 0.1376, 0.9842, 0.4674], ["Sc", 0.439, 0.201, 0.4719], ["O", 0.3742, 0.0362, 0.2123], ["Sc", 0.7875, 0.7738, 0.6648], ["O", 0.9584, 0.0223, 0.1688], ["O", 0.8747, 0.363, 0.8055], ["O", 0.8093, 0.4004, 0.5054], ["O", 0.623, 0.5153, 0.5101], ["O", 0.0744, 0.4012, 0.9554], ["Sn", 0.2056, 0.2292, 0.6566], ["Sc", 0.4592, 0.9175, 0.1038], ["O", 0.1713, 0.6771, 0.9533], ["O", 0.0985, 0.2562, 0.1678], ["Sn", 0.6669, 0.3328, 0.5701], ["O", 0.9244, 0.5257, 0.3573], ["O", 0.3168, 0.1333, 0.778]]}, "run_times": ["r²SCAN and HSE06 on the channel's crystal in our DFT code (8 atoms): 8 s on 16 vCPUs (Intel Xeon).", "melt, quench and vibrations of the glass with PET-MAD, 6 runs (110 atoms): 2,367 to 4,949 s each on 4 vCPUs (AMD EPYC).", "r²SCAN relaxation of the glass in our DFT code, 6 runs (110 atoms): 185 to 1,303 s each on 16 vCPUs (AMD EPYC, Intel Xeon).", "levels of the glass in our DFT code, once with HSE06 and twice with dielectric-dependent PBE0, 6 runs (110 atoms): 324 to 819 s each on 16 vCPUs (AMD EPYC, Intel Xeon).", "melt and quench of the insulator on the channel with PET-MAD, 10 runs (279 atoms): 785 to 2,337 s each on 16 vCPUs (AMD EPYC, Intel Xeon).", "r²SCAN relaxation of the stack in our DFT code, 10 runs (375 atoms): 186 to 452 s each on 16 vCPUs (AMD EPYC, Intel Xeon)."]}